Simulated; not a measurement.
{"formula": "Cs2IrS2", "space_group": "Immm", "property": "relaxed structure and formation energy", "method": {"name": "r²SCAN+rVV10", "program": "dft"}, "notes": ["A learned potential took the relaxation's first steps, and DFT finished it. No distortion of lower symmetry was looked for, except any that an order of spins or orbitals brings, so the crystal may be unstable against one.", "The values with spin–orbit coupling rest on a further run, with no atom moved and the spins started along c. All the others leave it out.", "The hull is built from a list of measured and predicted phases of these elements, in the same method. Most of those were relaxed by a learned potential and then loosely by DFT, which in a few left the potential's cell as it was.", "In our tests the cohesive energies of 22 transition metals missed by 0.4 eV per atom on average, and a compound carries its elements' errors in proportion.", "The states at the Fermi level are averaged over about 0.1 eV.", "The formation energy is relative to bcc Cs, fcc Ir and orthorhombic S₈.", "Our list of phases has no other structure of this formula, so none was compared."], "caution": "Some of these results are doubtful; see the notes after them.", "structure": {"cell": {"a": 3.677, "b": 7.398, "c": 10.368}, "sites": [["Cs", "4i", 0, 0, 0.312], ["Ir", "2b", 0, 0.5, 0.5], ["S", "4g", 0, 0.1971, 0]], "relaxed_in": "r²SCAN+rVV10", "before_relaxation": {"source": "a calculated one from the Alexandria database", "space_group": "Immm", "cell": {"a": 3.727, "b": 7.574, "c": 10.546}, "sites": [["Cs", "4i", 0, 0, 0.312], ["Ir", "2b", 0, 0.5, 0.5], ["S", "4g", 0, 0.1923, 0]]}}, "values": {"formation_energy_eV_per_atom": -0.909, "energy_above_hull_meV_per_atom": 50, "cohesive_energy_eV_per_atom": 3.97, "band_gap_eV": 0.0, "states_at_fermi_level_per_eV_per_atom": 0.47, "unenhanced_sommerfeld_coefficient_mJ_per_K2_per_mol_of_atoms": 1.11, "density_g_per_cm3": 6.15, "volume_Å3_per_atom": 28.2, "magnetic_order": "antiferromagnetic", "kind_of_order_is_decided_in_this_method": false, "net_moment_μB_per_formula_unit": 0.0, "formation_energy_with_spin_orbit_eV_per_atom": -0.911, "band_gap_with_spin_orbit_eV": 0.0, "states_at_fermi_level_with_spin_orbit_per_eV_per_atom": 0.5, "dimensions_of_bonding": 3, "is_polar": false, "nearest_neighbours_Å": {"Ir–S": 2.35, "Cs–S": 3.49}, "neighbours": {"Cs": "6 S (4 at 3.49 and 2 at 3.55 Å)", "Ir": "4 S at 2.35 Å [IrS₄ square, angles 77 to 103°]", "S": "2 Ir at 2.35 Å (103° apart) and 6 Cs (4 at 3.49 and 2 at 3.55 Å)"}, "shortest_distances_of_other_pairs_Å": {"Cs–Cs": 3.68, "Ir–Ir": 3.68, "Cs–Ir": 3.72}, "lowest_mixture_of_other_formulas": [{"formula": "CsIrS2", "space_group": "R-3m", "share_of_atoms": 0.533, "formation_energy_eV_per_atom": -0.838, "structure_is_from": "our own calculations"}, {"formula": "Cs2S", "space_group": "Pnma", "share_of_atoms": 0.4, "formation_energy_eV_per_atom": -1.279, "structure_is_from": "the Materials Project"}, {"formula": "Ir", "share_of_atoms": 0.067}], "energy_above_that_mixture_meV_per_atom": 50}, "notes_on_the_results": {"notes": ["Through its 4 S, Ir shares edges with 2 Ir. That count leaves out Cs.", "The magnetic order is undecided, since the lowest states are too close to rank with confidence. DFT often gives a metal weak moments that the real one lacks, so this one's may not be real."], "on_the_method": {"known_error": "On compounds with a large volume per atom in our tests, it missed measured formation enthalpies by 0.06 eV per atom and volumes by 1.7% on average. Its competing phases and elements may have used any of our builds. Put on one zero, their energies agreed within 0.13 meV per atom in nine of ten, but about one magnetic run in fifty ended in another state."}}, "run_times": {"relaxation_and_ground_state": ["The learned potential PET-MAD, first guess at the structure, which DFT may not use (5 atoms): 16 s on 4 vCPUs (AMD EPYC).", "r²SCAN+rVV10 single point, 5 runs (5 atoms): from 8 s (288 k-points, light settings) to 16 s (300 k-points, spin-polarised, light settings) on 4 vCPUs (Intel Xeon), summing to 62 s.", "r²SCAN+rVV10 single point, 9 runs (spin-polarised): from 5 s (5 atoms, 675 k-points) to 16 s (5 atoms, 720 k-points) on 16 vCPUs, summing to 1.7 min.", "r²SCAN+rVV10 relaxation, 3 runs (5 atoms, spin-polarised): from 7 s (288 k-points, 6 steps) to 13 s (720 k-points, 5 steps) on 16 vCPUs, summing to 28 s.", "r²SCAN+rVV10 single point with band energies (10 atoms, 360 k-points, bands at 174 k-points, spin-polarised): 33 s on 16 vCPUs (Intel Xeon).", "r²SCAN+rVV10 single point with density of states (10 atoms, 72 k-points, 576-point k-mesh for the density of states, spin-polarised): 20 s on 16 vCPUs (Intel Xeon).", "r²SCAN+rVV10+SOC single point with density of states (10 atoms, 72 k-points, 576-point k-mesh for the density of states): 97 s on 16 vCPUs (Intel Xeon).", "Together these used 79 vCPU-minutes."]}}